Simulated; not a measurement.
{"material": "amorphous Al₇₆Ta₂₄ oxide", "nominal_atomic_percent": {"Al": 27.74, "O": 63.5, "Ta": 8.76}, "how_its_cells_were_made": "The learned potential PET-MAD-S 1.6 cooled 6 melts of about 99 atoms (starting temperature 3700 to 4200 K) at 82 to 93 K/ps, with its pressure corrected to DFT's, to 45% of their starting temperature, and then to 300 K in a few ps. VASP, in r²SCAN+rVV10 without spin, then relaxed each glass's atoms and volume at 0 K. Springs kept the hot anions from pairing. So fast a quench leaves more disorder than a real glass has, and the composition may really crystallise or unmix.", "cell": "Number 4 of 6. One cell's values scatter about the glass's.", "atoms_in_the_cell": {"Al": 27, "O": 63, "Ta": 9}, "structure": {"method": "A learned potential's quench, last relaxed in r²SCAN+rVV10 by our DFT code.", "cubic_cell_side_angstrom": 10.4, "positions_angstrom": {"Al": [[10.01, 2.28, 0.77], [1.02, 5.96, 8.65], [2.28, 0.34, 0.86], [9.39, 3.31, 8.59], [1.54, 4.24, 4.69], [7.39, 7.27, 0.62], [2.87, 5.17, 6.83], [9.61, 9.53, 0.15], [2.36, 2.89, 9.13], [9.05, 8.66, 8.04], [5.61, 5.66, 9.07], [9.02, 3.75, 3.57], [2.01, 9.79, 4.32], [6.14, 10.28, 7.61], [9.46, 6.87, 2.91], [4.97, 8.87, 10.31], [8.26, 1.86, 6.0], [6.73, 8.43, 3.0], [6.38, 3.05, 7.78], [10.03, 6.36, 5.34], [0.18, 0.98, 8.09], [8.39, 5.56, 7.77], [0.55, 1.61, 3.34], [3.5, 0.38, 8.35], [6.24, 4.08, 4.93], [3.98, 7.38, 7.93], [9.31, 9.38, 4.78]], "O": [[6.24, 10.36, 3.02], [9.47, 5.4, 3.94], [1.69, 6.32, 10.27], [9.83, 5.07, 8.66], [5.13, 3.24, 1.47], [6.22, 8.52, 1.11], [6.71, 5.66, 0.21], [3.11, 8.99, 8.25], [8.62, 9.28, 2.68], [7.84, 7.02, 2.3], [3.47, 2.19, 7.81], [6.63, 5.7, 5.52], [2.32, 4.69, 3.17], [1.65, 0.3, 7.46], [7.82, 3.2, 4.85], [5.87, 3.79, 9.27], [2.34, 8.78, 2.94], [2.28, 6.84, 7.57], [6.89, 1.69, 1.45], [5.27, 7.57, 3.59], [3.34, 9.12, 0.53], [1.92, 4.4, 8.21], [7.94, 3.87, 7.57], [2.8, 3.59, 5.74], [2.7, 3.73, 0.27], [5.08, 8.01, 6.67], [0.16, 3.99, 1.28], [7.03, 1.43, 7.31], [7.5, 8.47, 4.78], [8.83, 6.75, 6.57], [4.65, 0.38, 6.7], [5.08, 2.21, 4.22], [5.23, 10.22, 9.14], [0.41, 2.33, 9.34], [2.66, 1.12, 9.76], [8.5, 3.03, 10.18], [6.95, 6.42, 8.12], [2.74, 0.97, 4.72], [4.37, 5.57, 7.79], [7.39, 9.01, 7.48], [2.07, 8.58, 5.56], [9.69, 10.13, 8.89], [1.11, 1.49, 1.67], [7.8, 4.16, 2.26], [10.03, 7.79, 4.32], [3.6, 0.79, 1.99], [0.9, 9.37, 0.64], [9.29, 2.17, 2.66], [9.1, 0.62, 0.88], [4.87, 7.31, 9.49], [0.38, 0.01, 4.05], [0.51, 6.8, 1.95], [9.94, 9.31, 6.51], [9.63, 2.09, 7.13], [3.44, 6.03, 5.28], [5.29, 4.72, 3.58], [0.96, 5.41, 5.86], [5.43, 3.32, 6.33], [0.15, 7.63, 8.31], [8.59, 8.15, 10.04], [3.3, 6.46, 1.79], [0.33, 3.07, 4.29], [8.39, 0.62, 4.7]], "Ta": [[1.76, 4.9, 1.29], [6.88, 3.72, 0.75], [4.13, 6.11, 3.6], [3.89, 1.99, 5.85], [6.75, 7.4, 6.2], [2.04, 7.9, 1.35], [1.43, 8.73, 7.25], [5.13, 1.6, 2.45], [8.08, 0.63, 2.62]]}}, "density": {"method": "The volume that VASP's r²SCAN+rVV10 gave after the learned potential's quench.", "known_error": "It was 4% from the measured density (root mean square) in 45 oxide glasses and dense films.", "g_per_cm3": 4.97}, "thermal_conductivity": {"method": "Calculated by the harmonic theory of Allen and Feldman, in r²SCAN+rVV10 without spin, by our plane-wave PAW DFT code. That relaxed the cell's atoms again at its volume, to 0.003 eV/Å, and found its force constants by perturbation theory, at 500 eV and Γ. They were interpolated to 4×4×4 wavevectors, with the long-ranged forces of the Born charges. A mode's diffusivity sums its couplings to the others by the heat flux, and we gave that sum's delta function a Gaussian's standard deviation of 1.4 meV, which is four spacings of the lower half of the modes. The modes have Bose–Einstein statistics, and the structure is frozen at every temperature. Anharmonicity, the long free paths of sound waves, any electrons' heat and a film's interfaces are left out.", "known_error": "It usually reads low, and it failed its check on films. For about 55 bulk oxide glasses at room temperature, it gave a median 0.8 of the measured value, and 0.65 to 1.1 for eight in ten. About a quarter of those were measured as diffusivities, which we multiplied by our own heat capacities. For 19 oxide and nitride films the median was 0.8 too, but that range was 0.5 to 1.6, and it predicted the changes between one laboratory's films no better than assuming none. In–Zn and In–Ga–Zn oxides read 0.45 to 0.75, and no oxide of Hf or Zr could be checked. Other temperatures are nearly unchecked, and the cold values can be much lower still, as Si₃N₄'s was at 100 K.", "at_300_k_w_per_m_k": 1.03, "along_x_y_and_z_at_300_k_w_per_m_k": [0.982, 1.14, 0.982], "by_temperature_w_per_m_k": {"100 K": 0.399, "150 K": 0.624, "200 K": 0.801, "250 K": 0.935, "300 K": 1.03, "400 K": 1.17, "500 K": 1.24, "600 K": 1.29}}, "dielectric_response": {"method": "Perturbation theory in r²SCAN+rVV10 by our DFT code, on a shifted 2×2×2 mesh, with the ions' part from the harmonic modes at Γ. One soft mode can dominate that part in a cell.", "known_error": "These weren't themselves checked against measurements. In 356 oxide cells both constants were a median 2% above those of a method in VASP, whose static constant erred by about 25% against measured oxides. That one was 1.6 to 1.8 times too high for five of nine films with much La or Zr, and only 0.4 to 0.6 of the four highest measured constants, those of Nb₂O₅, SrTa₂O₆, LaLuO₃ and a bismuth borate.", "electronic_dielectric_constant": 3.29, "static_dielectric_constant": 10.3, "mean_born_charges_e": {"Al": 2.99, "O": -2.0, "Ta": 5.03}}, "run_times": ["r²SCAN+rVV10 relaxation, perturbation theory with a field and Allen–Feldman sums in our DFT code (99 atoms): 372 s on 16 vCPUs (AMD EPYC)."]}